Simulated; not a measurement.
{"formula": "C11H8Cl2N2OS", "space_group": "P-1", "property": "electric field gradients and quadrupole couplings", "method": {"name": "r²SCAN+rVV10", "program": "dft", "known_error": "In our tests on 74 crystals, 83 quadrupole couplings of various elements lay typically 10% from the measured ones, and within 25% four times in five, though small ones can be far off."}, "notes": ["The gradients are for atoms at rest. Vzz is the tensor's principal value of largest size. A coupling is the size of eQVzz/h, for the isotope's tabulated quadrupole moment Q (Stone, IAEA, INDC(NDS)-0833, 2021). A site's number counts its element's sites in the structure's order.", "Our tests had no ²H, and no ¹⁴N in a molecule. Where water or a CH₃, NH₃ or NH₄ group turns, a measured coupling is an average, and can be far smaller.", "The remaining notes are on the crystal's structure and ground state.", "In a crystal of molecules, the gap in r²SCAN+rVV10 was typically 35 to 45% narrower than by G₀W₀ in our tests."], "values": {"sites": {"C1": {"Vzz_1e21_V_per_m2": -1.3, "asymmetry": 0.65}, "C2": {"Vzz_1e21_V_per_m2": 1.53, "asymmetry": 0.28}, "C3": {"Vzz_1e21_V_per_m2": 3.37, "asymmetry": 0.64}, "C4": {"Vzz_1e21_V_per_m2": -3.31, "asymmetry": 0.76}, "C5": {"Vzz_1e21_V_per_m2": -3.32, "asymmetry": 0.75}, "C6": {"Vzz_1e21_V_per_m2": -0.96, "asymmetry": 0.25}, "C7": {"Vzz_1e21_V_per_m2": 2.33, "asymmetry": 0.31}, "C8": {"Vzz_1e21_V_per_m2": -2.02, "asymmetry": 0.45}, "C9": {"Vzz_1e21_V_per_m2": 2.5, "asymmetry": 0.3}, "C10": {"Vzz_1e21_V_per_m2": 2.92, "asymmetry": 0.07}, "C11": {"Vzz_1e21_V_per_m2": -2.09, "asymmetry": 0.31}, "H1": {"Vzz_1e21_V_per_m2": 2.34, "asymmetry": 0.26, "isotope": "2H", "quadrupole_coupling_size_MHz": 0.161, "highest_NQR_line_MHz": 0.132}, "H2": {"Vzz_1e21_V_per_m2": 2.8, "asymmetry": 0.04, "isotope": "2H", "quadrupole_coupling_size_MHz": 0.194, "highest_NQR_line_MHz": 0.147}, "H3": {"Vzz_1e21_V_per_m2": 2.68, "asymmetry": 0.02, "isotope": "2H", "quadrupole_coupling_size_MHz": 0.185, "highest_NQR_line_MHz": 0.14}, "H4": {"Vzz_1e21_V_per_m2": 2.95, "asymmetry": 0.1, "isotope": "2H", "quadrupole_coupling_size_MHz": 0.204, "highest_NQR_line_MHz": 0.158}, "H5": {"Vzz_1e21_V_per_m2": 2.88, "asymmetry": 0.08, "isotope": "2H", "quadrupole_coupling_size_MHz": 0.199, "highest_NQR_line_MHz": 0.153}, "H6": {"Vzz_1e21_V_per_m2": 2.89, "asymmetry": 0.07, "isotope": "2H", "quadrupole_coupling_size_MHz": 0.199, "highest_NQR_line_MHz": 0.153}, "H7": {"Vzz_1e21_V_per_m2": 2.93, "asymmetry": 0.07, "isotope": "2H", "quadrupole_coupling_size_MHz": 0.203, "highest_NQR_line_MHz": 0.156}, "H8": {"Vzz_1e21_V_per_m2": 2.89, "asymmetry": 0.05, "isotope": "2H", "quadrupole_coupling_size_MHz": 0.199, "highest_NQR_line_MHz": 0.152}, "O": {"Vzz_1e21_V_per_m2": -14.5, "asymmetry": 0.16, "isotope": "17O", "quadrupole_coupling_size_MHz": 8.96, "highest_NQR_line_MHz": 2.67}, "N1": {"Vzz_1e21_V_per_m2": -6.03, "asymmetry": 0.64, "isotope": "14N", "quadrupole_coupling_size_MHz": 2.98, "highest_NQR_line_MHz": 2.71}, "N2": {"Vzz_1e21_V_per_m2": -6.46, "asymmetry": 0.38, "isotope": "14N", "quadrupole_coupling_size_MHz": 3.19, "highest_NQR_line_MHz": 2.7}, "S": {"Vzz_1e21_V_per_m2": 16.7, "asymmetry": 0.47, "isotope": "33S", "quadrupole_coupling_size_MHz": 28.1, "highest_NQR_line_MHz": 14.6}, "Cl1": {"Vzz_1e21_V_per_m2": 35.0, "asymmetry": 0.15, "Vzz_axis": "towards a neighbouring C", "isotope": "35Cl", "quadrupole_coupling_size_MHz": 69.1, "highest_NQR_line_MHz": 34.7}, "Cl2": {"Vzz_1e21_V_per_m2": 35.0, "asymmetry": 0.13, "Vzz_axis": "towards a neighbouring C", "isotope": "35Cl", "quadrupole_coupling_size_MHz": 69.1, "highest_NQR_line_MHz": 34.6}}}, "structure": {"cell": {"a": 6.977, "b": 8.399, "c": 10.275, "alpha": 95.83, "beta": 106.83, "gamma": 96.28}, "sites": [["C", "2i", 0.0024, 0.4068, 0.2191], ["C", "2i", 0.1285, 0.4784, 0.3624], ["C", "2i", 0.137, 0.3769, 0.1293], ["C", "2i", 0.1784, 0.6454, 0.4037], ["C", "2i", 0.209, 0.3814, 0.4619], ["C", "2i", 0.2291, 0.1735, 0.9856], ["C", "2i", 0.2995, 0.7129, 0.5346], ["C", "2i", 0.3256, 0.0093, 0.8437], ["C", "2i", 0.3292, 0.4449, 0.594], ["C", "2i", 0.3746, 0.6114, 0.6295], ["C", "2i", 0.4643, 0.1409, 0.8557], ["H", "2i", 0.0055, 0.1337, 0.0774], ["H", "2i", 0.0907, 0.7052, 0.7793], ["H", "2i", 0.0975, 0.5091, 0.827], ["H", "2i", 0.3137, 0.8949, 0.7813], ["H", "2i", 0.3339, 0.8432, 0.5597], ["H", "2i", 0.3882, 0.3649, 0.6672], ["H", "2i", 0.4159, 0.8445, 0.191], ["H", "2i", 0.47, 0.6613, 0.7321], ["O", "2i", 0.2599, 0.4848, 0.1154], ["N", "2i", 0.1157, 0.2219, 0.0675], ["N", "2i", 0.1919, 0.0268, 0.9173], ["S", "2i", 0.4281, 0.2979, 0.963], ["Cl", "2i", 0.0836, 0.7776, 0.2903], ["Cl", "2i", 0.1614, 0.1722, 0.4196]], "relaxed_in": "r²SCAN+rVV10", "starting_structure": "a measured one from the Crystallography Open Database"}, "ground_state": {"method": "r²SCAN+rVV10", "program": "dft", "energy_above_hull_meV_per_atom": 301, "magnetic_order": "none"}, "notes_on_the_results": {"notes": ["By Löwdin's projections, Cl1's p orbital along the axis of Vzz holds 1.27 electrons, and the two across it 1.93 each on average; Cl2's p orbital along the axis of Vzz holds 1.27 electrons, and the two across it 1.94 each on average. These counts move charge from anions to cations, so they compare only between sites with like neighbours, and to about 0.03 electron. In our tests such counts followed large changes of a gradient, but not always those of about 10%."]}, "run_times": {"this_property": ["r²SCAN+rVV10 single point with electric field gradients (50 atoms, 84 k-points): 33 s on 16 vCPUs (Intel Xeon).", "r²SCAN+rVV10 single point (50 atoms, 84 k-points): 52 s on 16 vCPUs (Intel Xeon).", "Together these used 23 vCPU-minutes."]}}